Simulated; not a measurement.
{"formula": "In2AlAs3", "space_group": "I-4m2", "property": "point defect", "of": {"defect": "Cr on In's site"}, "method": {"name": "HSE06 supercell at one k-point, with the atoms held where r²SCAN+rVV10 left them after a search in PBEsol, and corrected for its size", "program": "VASP 6.6.1, with our DFT code for the band gap and the permittivities, our DFT code for the step to the valence-band top, and pydefect 0.10.1 for the correction", "known_error": "Twelve levels of V to Ni in five semiconductors, none an oxide or halide, lay 0.2 eV too near the valence band on average and up to 0.75. Any check of this hybrid's levels against measurement, here or in the notes, used r²SCAN's step from the supercell's highest filled level to the valence-band top. None was repeated with the hybrid's own step, which is used here. That step is calculated in our DFT code, and is taken to be the same in VASP."}, "notes": ["Charges from +3 to −3 were calculated, in a supercell of 54 atoms whose images lie 12.6 Å apart. There, at one mean-value k-point, away from Γ, VASP relaxed 39 defect structures with PBEsol, and then, with r²SCAN+rVV10, the best at each charge that the defect held. A relaxation stops, often at its first step in the second functional, once it is predicted to gain under 4 meV more in the first or 8 meV in the second, and that gain is counted. One that runs out of steps may have up to 50 meV left. The size correction (after Kumagai and Oba) uses a static permittivity of 12.9 to 13.2 by axis.", "Where Cr has a partly filled d or f shell, its levels are less sure, since its structures and spins come from semilocal functionals, and a hybrid too can misplace such a shell.", "Only the nearest neighbours are listed, so longer bonds may be left out."], "caution": "The crystal's structure or ground state is in some doubt; see the notes after the results.", "structure": {"cell": {"a": 4.196, "c": 17.837}, "sites": [["In", "4e", 0, 0, 0.3374], ["Al", "2a", 0, 0, 0], ["As", "2c", 0, 0.5, 0.25], ["As", "4f", 0, 0.5, 0.5742]], "relaxed_in": "r²SCAN+rVV10", "starting_structure": "a calculated one, made by putting other elements into a structure from the Materials Project or the Crystallography Open Database and relaxing it with the learned potential PET-OMat"}, "values": {"host_band_gap_eV": 1.12, "stable_charges": [0, -1], "transition_levels": [{"charges": "0/-1", "above_valence_band_eV": 0.67, "below_conduction_band_eV": 0.45}]}, "ground_state": {"method": "r²SCAN+rVV10", "program": "our DFT code", "energy_above_hull_meV_per_atom": 13, "magnetic_order": "none"}, "notes_on_the_results": {"notes": ["VASP then ran HSE06 on four of the defect's structures and on the perfect cell, with the atoms held. Those are the states that were stable in r²SCAN or might become so, with any other spin that lay lowest in PBEsol but that neither of the two could hold, and the hybrid hasn't tested any other charge. The valence-band top is the perfect cell's highest level, moved by HSE06's own step from its k-point to the true top, and the gap of 1.1 eV is HSE06's by our DFT code. The step from the perfect cell's highest filled level to the valence-band top is 0.24 eV, by two HSE06 runs in our DFT code on r²SCAN+rVV10's structures: the perfect supercell at its one k-point, and the crystal's own cell on a k-mesh. Having only one k-point shifts that level, usually downwards through the exact exchange, and counting the step from it cancels that error.", "As the Fermi level rises through the gap, the defect's charge goes from 0 to −1. (0/−1) lies 0.67 eV above the valence-band top and 0.45 eV below the conduction-band bottom. No positive state was found to be stable in the gap (though the crossing (+1/0) lies only 0.17 eV inside the valence band).", "Counting from the valence-band top, the study from r²SCAN+rVV10's energies, in the same gap, has (+1/0) at 0.05 eV; (0/−1) at 0.88 eV.", "At a charge of 0, with three unpaired electrons and 86% of the atoms' spin on one Cr, it has 4 As at 2.46 to 2.50 Å, where In had 4 As at 2.62 Å. At a charge of −1, with four unpaired electrons and 91% of the atoms' spin on one Cr, it has 4 As at 2.50 Å, where In had 4 As at 2.62 Å.", "In HSE06 some of the charge is in a band at a charge of +3, so that state is left out.", "The remaining notes are on the crystal's structure and ground state.", "At its size, the gap in r²SCAN+rVV10 is typically 20 to 40% too narrow, by our tests, and can be under half the real one."]}, "run_times": {"this_property": ["Our DFT code, r²SCAN single point, 2 runs (6 atoms): 9 s (243 k-points) and 10 s (64 k-points) on 4 vCPUs (AMD EPYC).", "Our DFT code, r²SCAN single point with band energies, 2 runs (6 atoms, 144 k-points): 7 s (bands at 3 k-points) and 16 s (bands at 87 k-points) on 4 vCPUs (AMD EPYC).", "Our DFT code, HSE06 single point (6 atoms, 147 k-points): 22 s on 16 vCPUs (AMD EPYC 9R45).", "Our DFT code, r²SCAN single point with band energies (6 atoms, 147 k-points, bands at 4 k-points): 6 s on 4 vCPUs (AMD EPYC 9R45).", "Our DFT code, r²SCAN DFPT Γ-point phonons, permittivity and Born charges with their ground state (6 atoms, 144 k-points, 576-point k-mesh for the density and further k-points of its own for the field's response): 3.1 min on 4 vCPUs (Intel Xeon 6975P-C).", "pydefect, finite-size charge corrections, 45 runs: 2 to 3 s each on 4 vCPUs, summing to 1.9 min.", "Our DFT code, HSE06 single point of the perfect supercell for the step to the valence-band top (54 atoms, 1 k-point): 28 s on 16 vCPUs (Intel Xeon).", "Our DFT code, HSE06 single point with band edges for the step to the valence-band top (6 atoms, 108 k-points): 16 s on 16 vCPUs (Intel Xeon).", "Its runs, timed or not, include those on the perfect crystal, and the semilocal search for the defect's structures."]}}